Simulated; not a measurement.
{"material": "Pmmn Ag₃Sn(100) on Fd-3m HfMo₂(111)", "family": "joints between two conductors", "design": {"substrate": "HfMo2", "film": "Ag3Sn", "fit": 1}, "method": "One abrupt interface between two stoichiometric slabs in vacuum, at 0 K, with the film strained to the substrate. Indices are on the axes of each space group's standard setting. Each crystal was relaxed beforehand in r²SCAN+rVV10 in VASP. The learned potential PET-MAD ranked its faces and endings, and with D3 chose the arrangement, and but for magnetic metals and some other magnets set the film's thinning and inner displacements and each slab's far face, which DFT holds as they are. r²SCAN+rVV10 in our DFT code (PAW, 480 eV, dipole correction) relaxed up to 6 Å on each side of the interface, and the same atoms of each slab alone, for up to three pairs of endings. The values are those of the pair with the highest work of separation less the cost of its two cuts, which is the potential's less what the bare slabs gain in DFT.", "check_against_measurements": {"summary": "The works were compared with published values for 30 pairs. The 6 pairs of solid elements, whose values rest on estimated surface energies, were 0.27 J/m² off (root mean square), but the 24 of a metal on a carbide, nitride or boride, mostly measured as liquid drops and then raised by 28% (the median by which the solid metals' calculated surface energies exceed their liquids' measured surface tensions), were 1.3 J/m² too high on average, and their differences hardly beat predicting none (1.15 against 1.26 J/m²). The work functions of 41 faces, nearly all of elements, were 0.31 eV off, and 0.11 eV too low on average. Works between other compounds, and the distance, are unchecked. About a fifth of the library was added after this comparison: most of its magnets, ordered alloys and semimetals, every crystal of over 24 atoms, and those with Pr, Nd or a noble gas.", "properties": {"work of separation": {"bar": "missed, with an error in a change of 1.18 J/m², against a bar of 0.45 and 1.44 for predicting no change", "least_change_taken_as_resolved": "1.45 J/m²"}, "contact potential": {"bar": "missed, with an error in a change of 0.41 eV, against a bar of 0.30 and 0.82 for predicting no change", "least_change_taken_as_resolved": "0.45 eV"}}}, "warnings": ["Nothing tests how far the two crystals would react in time, or whether this interface could be grown. Other faces, endings or oxygen contents can give very different values."], "substrate": {"formula": "HfMo2", "space_group": "Fd-3m", "lattice_lengths_A": [7.535, 7.535, 7.535], "face": "(111)", "cells_in_the_ending": 1, "outer_planes_before_relaxing": "Mo₃, Hf at 1.6 Å, Mo at 2.2 Å, Hf at 2.7 Å", "on_the_relaxed_bare_face": "each element's outermost atom lies at a depth of 0.0 Å for Mo and 1.5 Å for Hf", "bare_work_function_eV": 4.76}, "film": {"formula": "Ag3Sn", "space_group": "Pmmn", "lattice_lengths_A": [4.764, 6.022, 5.165], "face": "(100)", "cells_in_the_ending": 1, "outer_planes_before_relaxing": "Ag₃Sn, Ag₃Sn at 2.4 Å", "on_the_relaxed_bare_face": "each element's outermost atom lies at a depth of 0.0 Å for Sn and 0.2 Å for Ag", "note": "The lattice lengths are the unstrained crystal's, and the bare levels the strained film's.", "bare_work_function_eV": 4.5}, "fit": "3 cells of Ag₃Sn(100) on 4 of HfMo₂(111), with [001] along [10-1], in 98.3 Å² and 132 atoms; the film is strained by +3.2% and +2.2% in the plane and −2.5% along its normal", "values": {"work_of_separation_J_per_m2": 3.55, "shortest_distance_across_A": 2.87, "contact_potential_eV": -0.26}, "standard_errors": {}, "definitions": {"work_of_separation_J_per_m2": "The energy to part the interface into two relaxed slabs, with the film still strained.", "shortest_distance_across_A": "The shortest distance between an atom of the substrate and one of the film.", "contact_potential_eV": "The film's work function less the substrate's, on the bare faces that join."}, "search": ["the learned potential PET-MAD, with D3's dispersion, relaxed 30 placings of 3 pairs of endings, and has a work of separation of 3.65 J/m² for this one", "HfMo₂ ends, before relaxing and in one cell of its face, in Mo₃, Hf at 1.6 Å, Mo at 2.2 Å, Hf at 2.7 Å", "Ag₃Sn ends, before relaxing and in one cell of its face, in Ag₃Sn, Ag₃Sn at 2.4 Å"], "other_endings": ["in the same DFT with HfMo₂ ending in Hf, Mo at 0.5 Å, Hf at 1.1 Å, Mo₃ at 2.7 Å, which ranks 0.38 J/m² behind: contact potential +0.78 eV and work of separation 3.22 J/m², with a bare work function of 3.72 eV for HfMo₂ and Sn–Mo nearest across (its joined cell's furthest atom, of Sn, moved 0.59 Å)", "in the same DFT with HfMo₂ ending in Hf, Mo₃ at 1.6 Å, which ranks 0.84 J/m² behind: contact potential +1.44 eV and work of separation 2.93 J/m², with a bare work function of 3.06 eV for HfMo₂ and Ag–Mo nearest across (its joined cell's furthest atom, of Ag, moved 1.40 Å; less sure, for a rearranged joined cell and a slab that may have changed form)"], "bonding": "shortest distance across 2.87 Å (Ag–Mo, the film's atom first); contacts within 1.17 times their covalent radii and 0.7 Å of both atoms' shortest: Ag–Mo 36.6 per nm² at 2.87–3.06 Å, Sn–Mo 12.2 per nm² at 2.88–3.02 Å, Ag–Hf 3.1 per nm² at 2.98–3.01 Å, Sn–Hf 1.0 per nm² at 3.10 Å", "structure": {"cell_A": [[5.328, 0.0, 0.0], [0.0, 18.458, 0.0], [0.0, 0.0, 36.0]], "symbols": "Hf Mo Hf Mo Mo Mo Hf Mo Hf Mo Mo Mo Hf Mo Hf Mo Mo Mo Hf Mo Hf Mo Mo Mo Hf Mo Hf Mo Mo Mo Hf Mo Hf Mo Mo Mo Hf Mo Hf Mo Mo Mo Hf Mo Hf Mo Mo Mo Hf Mo Hf Mo Mo Mo Hf Mo Hf Mo Mo Mo Hf Mo Hf Mo Mo Mo Hf Mo Hf Mo Mo Mo Ag Ag Ag Sn Ag Ag Ag Sn Ag Ag Ag Sn Ag Ag Ag Sn Ag Ag Ag Sn Ag Ag Ag Sn Ag Ag Ag Sn Ag Ag Ag Sn Ag Ag Ag Sn Ag Ag Ag Sn Ag Ag Ag Sn Ag Ag Ag Sn Ag Ag Ag Sn Ag Ag Ag Sn Ag Ag Ag Sn", "substrate_atoms": 72, "positions_from_the_learned_potential_A": [[2.67, 1.55, 6.51], [0.01, 0.0, 6.93], [0.01, 3.08, 7.44], [4.0, 0.77, 9.05], [1.34, 0.77, 9.04], [2.67, 3.07, 9.04], [0.0, 3.08, 10.67], [2.66, 1.54, 11.19], [0.0, 0.0, 11.74], [1.33, 2.31, 13.37], [4.0, 2.31, 13.37], [2.66, 0.01, 13.36], [5.32, 0.0, 14.96], [5.33, 3.07, 15.52], [2.66, 1.53, 16.07], [3.95, 3.86, 17.68], [1.37, 3.87, 17.67], [5.31, 1.48, 17.68], [0.0, 6.16, 6.51], [2.67, 4.62, 6.93], [2.67, 7.7, 7.44], [1.34, 5.38, 9.05], [4.0, 5.38, 9.04], [0.0, 7.69, 9.04], [2.67, 7.69, 10.67], [0.0, 6.15, 11.19], [2.66, 4.61, 11.74], [4.0, 6.92, 13.36], [1.33, 6.92, 13.36], [0.0, 4.61, 13.37], [2.67, 4.61, 14.97], [2.67, 7.69, 15.51], [0.0, 6.16, 16.06], [1.3, 8.48, 17.7], [4.02, 8.49, 17.7], [2.66, 6.13, 17.62], [2.67, 10.78, 6.51], [0.01, 9.23, 6.93], [0.01, 12.31, 7.44], [4.0, 10.0, 9.05], [1.34, 10.0, 9.04], [2.67, 12.3, 9.04], [0.0, 12.31, 10.67], [2.66, 10.77, 11.19], [0.0, 9.23, 11.74], [1.34, 11.53, 13.37], [3.99, 11.53, 13.37], [2.66, 9.22, 13.38], [0.0, 9.23, 14.99], [5.33, 12.3, 15.5], [2.66, 10.76, 16.08], [3.96, 13.1, 17.67], [1.35, 13.1, 17.67], [5.32, 10.74, 17.7], [0.0, 15.39, 6.51], [2.67, 13.84, 6.93], [2.67, 16.93, 7.44], [1.34, 14.61, 9.05], [4.0, 14.61, 9.04], [0.0, 16.92, 9.04], [2.67, 16.92, 10.67], [0.0, 15.38, 11.19], [2.66, 13.84, 11.74], [4.0, 16.15, 13.36], [1.33, 16.15, 13.36], [5.33, 13.84, 13.36], [2.66, 13.85, 14.97], [2.66, 16.92, 15.5], [5.32, 15.37, 16.02], [1.28, 17.67, 17.66], [4.03, 17.68, 17.66], [2.65, 15.34, 17.72], [0.07, 6.15, 29.23], [2.64, 4.57, 29.23], [2.65, 7.73, 29.23], [0.03, 9.23, 29.49], [3.56, 9.23, 26.95], [0.87, 4.55, 26.96], [0.87, 7.74, 26.96], [3.52, 6.15, 26.96], [0.04, 6.15, 24.63], [2.63, 4.61, 24.63], [2.64, 7.68, 24.63], [5.32, 9.22, 24.63], [3.45, 9.26, 22.29], [0.88, 4.64, 22.31], [0.9, 7.63, 22.31], [3.61, 6.15, 22.32], [0.01, 6.15, 19.14], [2.65, 4.66, 20.11], [2.65, 7.62, 20.08], [0.01, 9.21, 20.13], [0.07, 18.45, 29.23], [2.64, 16.87, 29.23], [2.65, 1.57, 29.23], [0.03, 3.07, 29.49], [3.56, 3.07, 26.95], [0.87, 16.86, 26.96], [0.87, 1.59, 26.96], [3.52, 18.45, 26.96], [0.04, 18.45, 24.63], [2.63, 16.92, 24.63], [2.64, 1.53, 24.63], [5.32, 3.07, 24.63], [3.48, 3.03, 22.29], [0.84, 16.84, 22.28], [0.97, 1.54, 22.29], [3.49, 0.01, 22.31], [5.32, 0.03, 20.13], [2.63, 17.01, 20.09], [2.64, 1.47, 19.14], [0.01, 3.09, 20.08], [0.07, 12.3, 29.23], [2.64, 10.72, 29.23], [2.65, 13.88, 29.23], [0.03, 15.38, 29.49], [3.56, 15.38, 26.95], [0.87, 10.7, 26.96], [0.87, 13.89, 26.96], [3.52, 12.3, 26.96], [0.04, 12.3, 24.63], [2.63, 10.76, 24.63], [2.64, 13.83, 24.63], [5.32, 15.37, 24.63], [3.5, 15.38, 22.29], [0.96, 10.78, 22.3], [0.84, 13.91, 22.29], [3.52, 12.27, 22.32], [5.32, 12.28, 20.1], [2.64, 10.82, 19.16], [2.63, 13.74, 20.14], [5.32, 15.38, 19.13]], "relaxed_positions_A": [[2.67, 1.55, 6.51], [0.01, 0.0, 6.93], [0.01, 3.08, 7.44], [4.0, 0.77, 9.05], [1.34, 0.77, 9.04], [2.67, 3.07, 9.04], [0.0, 3.08, 10.67], [2.66, 1.54, 11.19], [0.0, 0.0, 11.74], [1.33, 2.31, 13.38], [3.99, 2.3, 13.38], [2.66, 0.0, 13.37], [5.32, 0.0, 15.01], [5.33, 3.08, 15.56], [2.66, 1.53, 16.11], [3.92, 3.88, 17.71], [1.42, 3.88, 17.69], [5.32, 1.49, 17.68], [0.0, 6.16, 6.51], [2.67, 4.62, 6.93], [2.67, 7.7, 7.44], [1.34, 5.38, 9.05], [4.0, 5.38, 9.04], [0.0, 7.69, 9.04], [2.67, 7.69, 10.67], [0.0, 6.15, 11.19], [2.66, 4.61, 11.74], [4.0, 6.92, 13.37], [1.33, 6.92, 13.37], [0.0, 4.61, 13.37], [2.67, 4.61, 15.0], [2.66, 7.69, 15.52], [0.0, 6.15, 16.09], [1.32, 8.47, 17.71], [4.01, 8.46, 17.71], [2.67, 6.15, 17.66], [2.67, 10.78, 6.51], [0.01, 9.23, 6.93], [0.01, 12.31, 7.44], [4.0, 10.0, 9.05], [1.34, 10.0, 9.04], [2.67, 12.3, 9.04], [0.0, 12.31, 10.67], [2.66, 10.77, 11.19], [0.0, 9.23, 11.74], [1.33, 11.54, 13.37], [3.99, 11.54, 13.37], [2.66, 9.24, 13.37], [-0.0, 9.23, 15.01], [5.32, 12.31, 15.54], [2.66, 10.78, 16.11], [3.98, 13.12, 17.69], [1.32, 13.11, 17.7], [5.32, 10.7, 17.71], [0.0, 15.39, 6.51], [2.67, 13.84, 6.93], [2.67, 16.93, 7.44], [1.34, 14.61, 9.05], [4.0, 14.61, 9.04], [0.0, 16.92, 9.04], [2.67, 16.92, 10.67], [0.0, 15.38, 11.19], [2.66, 13.84, 11.74], [3.99, 16.15, 13.37], [1.33, 16.15, 13.37], [5.33, 13.84, 13.37], [2.66, 13.85, 15.01], [2.66, 16.92, 15.55], [5.32, 15.38, 16.05], [1.26, 17.69, 17.7], [4.03, 17.67, 17.7], [2.66, 15.33, 17.74], [0.07, 6.15, 29.31], [2.65, 4.57, 29.32], [2.66, 7.73, 29.31], [0.04, 9.23, 29.58], [3.57, 9.23, 27.04], [0.88, 4.55, 27.05], [0.88, 7.74, 27.05], [3.53, 6.15, 27.05], [0.05, 6.15, 24.72], [2.63, 4.61, 24.72], [2.64, 7.68, 24.72], [5.33, 9.22, 24.72], [3.48, 9.26, 22.37], [0.9, 4.64, 22.38], [0.92, 7.64, 22.39], [3.59, 6.17, 22.42], [0.02, 6.14, 19.1], [2.66, 4.7, 20.18], [2.67, 7.63, 20.13], [0.02, 9.2, 20.17], [0.07, 18.45, 29.31], [2.65, 16.87, 29.32], [2.66, 1.58, 29.31], [0.04, 3.07, 29.58], [3.57, 3.08, 27.04], [0.88, 16.86, 27.05], [0.88, 1.59, 27.05], [3.53, 18.45, 27.05], [0.05, 18.45, 24.72], [2.63, 16.92, 24.72], [2.64, 1.53, 24.72], [5.33, 3.07, 24.72], [3.52, 3.03, 22.36], [0.84, 16.84, 22.35], [0.99, 1.57, 22.36], [3.49, -0.01, 22.41], [5.3, 0.06, 20.2], [2.63, 17.03, 20.14], [2.65, 1.47, 19.11], [0.03, 3.1, 20.1], [0.07, 12.3, 29.31], [2.65, 10.72, 29.32], [2.66, 13.88, 29.31], [0.04, 15.38, 29.58], [3.57, 15.38, 27.04], [0.88, 10.71, 27.05], [0.88, 13.9, 27.05], [3.53, 12.3, 27.05], [0.05, 12.3, 24.72], [2.63, 10.77, 24.72], [2.64, 13.83, 24.72], [5.33, 15.38, 24.72], [3.46, 15.38, 22.35], [0.97, 10.78, 22.37], [0.82, 13.91, 22.36], [3.53, 12.28, 22.42], [5.3, 12.26, 20.14], [2.66, 10.82, 19.09], [2.63, 13.67, 20.19], [5.33, 15.38, 19.15]], "largest_force_eV_per_A": 0.073}, "run_times": ["structure search with the learned potential PET-MAD and D3 (132 atoms): 267 s on 16 vCPUs (AMD EPYC).", "r²SCAN+rVV10 relaxation of a slab in our DFT code, 7 runs (60 to 132 atoms): 89 to 1,210 s each on 16 vCPUs (AMD EPYC, Intel Xeon).", "r²SCAN+rVV10 single point of a slab in our DFT code, 7 runs (60 to 132 atoms): 43 to 548 s each on 16 vCPUs (AMD EPYC, Intel Xeon)."]}